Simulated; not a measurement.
{"formula": "KAg2MoCl8", "space_group": "P-1", "property": "relaxed structure and formation energy", "method": {"name": "r²SCAN+U+rVV10 (U = 2.7 eV on Mo)", "program": "dft", "known_error": "On oxides and halides with a U in our tests, it missed measured formation enthalpies by 0.03 eV per atom and volumes by 2% on average. Its competing phases and elements may have used any of our builds. Put on one zero, their energies agreed within 0.13 meV per atom in nine of ten, but about one magnetic run in fifty ended in another state."}, "notes": ["A learned potential took the relaxation's first steps, and DFT finished it. No distortion of lower symmetry was looked for, except any that an order of spins or orbitals brings, so the crystal may be unstable against one.", "The hull is built from a list of measured and predicted phases of these elements, in the same method. Most of those were relaxed by a learned potential and then loosely by DFT, which in a few left the potential's cell as it was.", "The energies of the metals with a U, and of O₂, F₂ and Cl₂, each have a shift that is fitted to measured formation enthalpies.", "A label such as Cl1 counts that element's sites, in the structure's order.", "The formation energy is relative to bcc K, fcc Ag, Mo's fitted energy and Cl₂'s fitted energy.", "Our list of phases has no other structure of this formula, so none was compared.", "r²SCAN+U+rVV10 can choose the wrong magnetic order, or give one to a crystal that really has none."], "caution": "Some of these results are doubtful; see the notes after them.", "values": {"formation_energy_eV_per_atom": -1.038, "energy_above_hull_meV_per_atom": 55, "band_gap_eV": 0.0, "states_at_fermi_level_per_eV_per_atom": 0.11, "unenhanced_sommerfeld_coefficient_mJ_per_K2_per_mol_of_atoms": 0.25, "density_g_per_cm3": 3.58, "volume_Å3_per_atom": 24.55, "magnetic_order": "ferromagnetic", "kind_of_order_is_decided_in_this_method": false, "net_moment_μB_per_formula_unit": 1.0, "dimensions_of_bonding": 3, "is_polar": false, "nearest_neighbours_Å": {"Mo–Cl": 2.36, "Ag–Cl": 2.52, "K–Cl": 3.06}, "neighbours": {"K": "10 Cl at 3.06 to 3.73 Å [2 more Cl at 4.20 Å]", "Ag": "6 Cl at 2.52 to 3.05 Å [1 more Cl at 3.62 Å]", "Mo": "6 Cl (2 at 2.36, 2 at 2.38 and 2 at 2.45 Å) [MoCl₆ octahedron]", "Cl1": "1 Mo at 2.38 Å, 1 Ag at 2.95 Å (Mo–Cl–Ag 94°) and 2 K at 3.42 and 3.45 Å", "Cl2": "1 Mo at 2.36 Å, 1 Ag at 3.05 Å and 1 K at 3.06 Å", "Cl3": "1 Mo at 2.45 Å and 2 Ag at 2.62 and 2.75 Å", "Cl4": "2 Ag at 2.52 and 2.53 Å (96° apart) and 2 K at 3.40 and 3.73 Å"}, "shortest_distances_of_other_pairs_Å": {"Ag–Mo": 3.73, "Ag–Ag": 3.76}, "lowest_mixture_of_other_formulas": [{"formula": "Ag3Cl5", "space_group": "C2/m", "share_of_atoms": 0.444, "formation_energy_eV_per_atom": -0.551, "structure_is_by_analogy": true}, {"formula": "K2MoCl6", "space_group": "I4/m", "share_of_atoms": 0.375, "formation_energy_eV_per_atom": -1.676, "structure_is_from": "our own calculations"}, {"formula": "MoCl3", "space_group": "C2/m", "share_of_atoms": 0.139, "formation_energy_eV_per_atom": -1.308, "structure_is_from": "the Materials Project"}, {"formula": "MoCl5", "space_group": "P-1", "share_of_atoms": 0.042, "formation_energy_eV_per_atom": -0.9, "structure_is_from": "the Materials Project"}], "energy_above_that_mixture_meV_per_atom": 55}, "structure": {"cell": {"a": 6.475, "b": 6.058, "c": 8.666, "alpha": 119.14, "beta": 90.04, "gamma": 96.16}, "sites": [["K", "1a", 0, 0, 0], ["Ag", "2i", 0.4914, 0.7534, 0.2371], ["Mo", "1b", 0, 0, 0.5], ["Cl", "2i", 0.0334, 0.6499, 0.2143], ["Cl", "2i", 0.1654, 0.7975, 0.6304], ["Cl", "2i", 0.3386, 0.1958, 0.4715], ["Cl", "2i", 0.5003, 0.2784, 0.0655]], "relaxed_in": "r²SCAN+U+rVV10 (U = 2.7 eV on Mo)", "before_relaxation": {"source": "a calculated one from the Alexandria database", "space_group": "P-1", "cell": {"a": 6.24, "b": 7.151, "c": 9.048, "alpha": 112.47, "beta": 90.13, "gamma": 100.21}, "sites": [["K", "1a", 0, 0, 0], ["Ag", "2i", 0.4697, 0.6564, 0.1873], ["Mo", "1b", 0, 0, 0.5], ["Cl", "2i", 0.0748, 0.7594, 0.2454], ["Cl", "2i", 0.1304, 0.8078, 0.6264], ["Cl", "2i", 0.3525, 0.1991, 0.5263], ["Cl", "2i", 0.4752, 0.2689, 0.0655]]}}, "notes_on_the_results": {"notes": ["The states at the Fermi level are averaged over about 0.1 eV. Its bands overlap so little that this average may be what gives it most of them, so they and the Sommerfeld coefficient are only rough.", "The crystal's relaxation moved far from the starting structure.", "Through its 6 Cl, Ag shares edges with 2 Ag and 2 Mo. Through its 6 Cl, Mo shares edges with 4 Ag. That count leaves out K.", "The magnetic order is undecided, since the states that were compared may fill their orbitals differently.", "Occupations of the d shells' natural orbitals, out of 1 for each spin, with U = 2.7 eV on Mo: Mo, majority 0.98 × 2, 0.47, 0.40, 0.33 and minority 0.39, 0.36, 0.20, 0.15, 0.14.", "The electrons with a U may settle in several states, and this is the lowest that a search found in this cell.", "It has no gap, as the valence and conduction bands overlap, by at least 0.07 eV.", "The crystal comes out as a metal with its U, which suits insulators: a U favours moments, and an order of charges or orbitals that would open a gap can be missed."]}, "run_times": {"relaxation_and_ground_state": ["The learned potential PET-MAD, first guess at the structure, which DFT may not use (12 atoms): 11 s on 4 vCPUs (AMD EPYC).", "r²SCAN+U+rVV10 single point, 40 runs: from 5 s (12 atoms, 100 k-points, light settings) to 3.7 min (48 atoms, 90 k-points, spin-polarised) on 16 vCPUs, summing to 31 min.", "r²SCAN+U+rVV10 single point, 5 runs (12 atoms, 18 k-points, spin-polarised, light settings): 18 to 47 s each on 4 vCPUs (Intel Xeon), summing to 2.5 min.", "r²SCAN+U+rVV10 search for the lowest filling of the orbitals, 2 runs (12 atoms, spin-polarised, light settings): 62 s (12 k-points) and 3.2 min (8 k-points) on 4 vCPUs (Intel Xeon).", "r²SCAN+U+rVV10 relaxation, 6 runs (spin-polarised): from 65 s (24 atoms, 60 k-points, 2 steps) to 7.6 min (48 atoms, 40 k-points, 16 steps) on 16 vCPUs, summing to 20 min.", "r²SCAN+U+rVV10 relaxation, 3 runs (spin-polarised): from 5.2 min (24 atoms, 60 k-points, 2 steps) to 3.5 h (48 atoms, 40 k-points, 24 steps) on 32 vCPUs, summing to 4.0 h.", "r²SCAN+U+rVV10 single point, 4 runs (spin-polarised): from 5.6 min (24 atoms, 150 k-points) to 42 min (48 atoms, 98 k-points) on 32 vCPUs (Intel Xeon), summing to 95 min.", "r²SCAN+U+rVV10 single point with band energies, 4 runs (12 atoms, 320 k-points, spin-polarised): from 45 s (bands at 60 k-points) to 88 s (bands at 434 k-points) on 16 vCPUs (Intel Xeon), summing to 4.2 min.", "Together these used 195 vCPU-hours."]}}